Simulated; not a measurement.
{"formula": "Y3TeSe2", "space_group": "P-3m1", "property": "relaxed structure and formation energy", "method": {"name": "r²SCAN+rVV10", "program": "dft"}, "notes": ["A learned potential took the relaxation's first steps, and DFT finished it. No distortion of lower symmetry was looked for, except any that an order of spins or orbitals brings, so the crystal may be unstable against one.", "The values with spin–orbit coupling rest on a further run, with no atom moved. All the others leave it out.", "The hull is built from a list of measured and predicted phases of these elements, in the same method. Most of those were relaxed by a learned potential and then loosely by DFT, which in a few left the potential's cell as it was.", "In our tests the cohesive energies of 22 transition metals missed by 0.4 eV per atom on average, and a compound carries its elements' errors in proportion.", "The states at the Fermi level are averaged over about 0.1 eV.", "A label such as Y1 counts that element's sites, in the structure's order.", "The formation energy is relative to hcp Y (ferromagnetic in r²SCAN+rVV10, unlike the real metal; the moments lower that metal by about 40 meV per Y atom), trigonal Te and trigonal Se.", "Our list of phases has no other structure of this formula, so none was compared."], "values": {"formation_energy_eV_per_atom": -1.869, "energy_above_hull_meV_per_atom": 45, "cohesive_energy_eV_per_atom": 5.36, "band_gap_eV": 0.0, "states_at_fermi_level_per_eV_per_atom": 0.51, "unenhanced_sommerfeld_coefficient_mJ_per_K2_per_mol_of_atoms": 1.21, "density_g_per_cm3": 6.03, "volume_Å3_per_atom": 25.33, "magnetic_order": "none", "formation_energy_with_spin_orbit_eV_per_atom": -1.865, "band_gap_with_spin_orbit_eV": 0.0, "states_at_fermi_level_with_spin_orbit_per_eV_per_atom": 0.51, "dimensions_of_bonding": 3, "is_polar": false, "nearest_neighbours_Å": {"Y–Se": 2.85, "Y–Te": 3.09}, "neighbours": {"Y1": "6 Se at 2.88 Å [YSe₆ octahedron]", "Y2": "3 Se at 2.85 Å and 3 Te at 3.09 Å [YSe₃Te₃ octahedron, angles 85 to 94°]", "Te": "6 Y at 3.09 Å", "Se": "6 Y (3 at 2.85 and 3 at 2.88 Å)"}, "shortest_distances_of_other_pairs_Å": {"Y–Y": 3.95}, "lowest_mixture_of_other_formulas": [{"formula": "Y2TeSe", "space_group": "P6_3/mmc", "share_of_atoms": 0.667, "formation_energy_eV_per_atom": -1.85, "structure_is_by_analogy": true}, {"formula": "YSe", "space_group": "Fm-3m", "share_of_atoms": 0.333, "formation_energy_eV_per_atom": -2.041, "structure_is_from": "the Materials Project"}], "energy_above_that_mixture_meV_per_atom": 45}, "structure": {"cell": {"a": 4.156, "c": 10.161}, "sites": [["Y", "1a", 0, 0, 0], ["Y", "2d", "1/3", "2/3", 0.3088], ["Te", "1b", 0, 0, 0.5], ["Se", "2d", "1/3", "2/3", 0.8426]], "relaxed_in": "r²SCAN+rVV10", "before_relaxation": {"source": "a calculated one from the Open Quantum Materials Database", "space_group": "P-3m1", "cell": {"a": 4.173, "c": 10.255}, "sites": [["Y", "1a", 0, 0, 0], ["Y", "2d", "1/3", "2/3", 0.3095], ["Te", "1b", 0, 0, 0.5], ["Se", "2d", "1/3", "2/3", 0.8424]]}}, "notes_on_the_results": {"notes": ["Through its 6 Se, Y1 shares edges with 12 Y, and corners with 6 Y (Y–Se–Y 179°). Through its 3 Te and 3 Se, Y2 shares edges with 12 Y, and corners with 6 Y (Y–Se/Te–Y 179 to 180°).", "No lower state came from starting with parallel or opposed spins. The first, coarse run had moments, which died in the relaxation."], "on_the_method": {"known_error": "On compounds with a large volume per atom in our tests, it missed measured formation enthalpies by 0.06 eV per atom and volumes by 1.7% on average. Its competing phases and elements may have used any of our builds. Put on one zero, their energies agreed within 0.13 meV per atom in nine of ten, but about one magnetic run in fifty ended in another state."}}, "run_times": {"relaxation_and_ground_state": ["The learned potential PET-MAD, first guess at the structure, which DFT may not use (6 atoms): 12 s on 4 vCPUs (AMD EPYC).", "r²SCAN+rVV10 single point, 9 runs (6 atoms): from 6 s to 16 s (both of those: 243 k-points, spin-polarised, light settings) on 4 vCPUs (AMD EPYC), summing to 77 s.", "r²SCAN+rVV10 single point, 4 runs (12 atoms, 144 k-points, spin-polarised, light settings): 5 to 9 s each on 16 vCPUs (AMD EPYC), summing to 26 s.", "r²SCAN+rVV10 relaxation, 3 runs (6 atoms, 5 steps): from 8 s (576 k-points) to 12 s (243 k-points, spin-polarised) on 16 vCPUs (AMD EPYC), summing to 30 s.", "r²SCAN+rVV10 single point with band energies (6 atoms, 400 k-points, bands at 192 k-points): 8 s on 16 vCPUs (AMD EPYC).", "r²SCAN+rVV10 single point with density of states (6 atoms, 144 k-points, 1,152-point k-mesh for the density of states): 9 s on 4 vCPUs (AMD EPYC).", "r²SCAN+rVV10+SOC single point with density of states (6 atoms, 144 k-points, 1,152-point k-mesh for the density of states): 15 s on 16 vCPUs (AMD EPYC).", "Together these used 28 vCPU-minutes."]}}